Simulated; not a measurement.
{"series": "Core levels after adsorption of the secondary amines on hydroxylated monoclinic HfO₂(-111), with 2.3 terminal OH and 2.3 bridging OH per nm²", "what_changes": "the alkyl groups", "about": "These values are gathered from the members' own records, and the series may have further members that aren't given here. A pair of members is compared in the methods that have both. The methods disagree on it if two put it in opposite orders, each by more than any stated margin, and it's otherwise too close to tell if one is within that margin. Signs are counted likewise. A percentage is null where the mean size is within the margin. Agreement between methods doesn't show that they're right.", "quantities": [{"quantity": "N 1s binding energy from the clean face's vacuum level, in eV", "methods_and_checks": ["Plane-wave PAW DFT in VASP 6.6.1, as the difference of total energies with and without a core hole, corrected on a surface for the hole's periodic images. Each functional takes the same structure, which r²SCAN+rVV10 in our DFT code relaxed, mostly from a learned potential's proposal. Each element's binding energies are tied to one measured line, so the functionals' agreement on their size shows little, and it's their changes between members that test them. The runs have a frozen core, and on our test molecules r²SCAN's 2p shifts of Al, Si, P and S were on average 6 to 7% larger than all-electron PySCF's, by up to 0.6 eV, and some metals' were off by as large a share or more. A small shift whose initial- and final-state parts nearly cancel can be off by a larger one. A member with unlike atoms of an element gives the sort that its note names. Unless the quantity names an element, that atom can be of another element from one member to the next, as the one that binds comes first. Outside metals each face has its own zero, its vacuum level, so a change of binding energy between faces includes that of their potentials, and spectra wouldn't show it as it stands. Members can differ in their site and coverage, and their own records have the known errors."], "members": [{"member": "HNMe2", "note": "1s of N in HNMe2, bonded to H and 2 C, and to Hf of the surface; its sort is unchecked against measurements", "r²SCAN": 404.56, "HSE06": 404.65, "PBEsol": 404.62}, {"member": "HNEtMe", "note": "1s of N in HNEtMe, bonded to H and 2 C, and to Hf of the surface; its sort is unchecked against measurements", "r²SCAN": 404.32, "HSE06": 404.42, "PBEsol": 404.38}, {"member": "HNEt2", "note": "1s of N in HNEt2, bonded to H and 2 C, and to Hf of the surface; its sort is unchecked against measurements", "r²SCAN": 404.3, "HSE06": 404.38, "PBEsol": 404.37}], "agreement": {"margin": 0.1, "all methods": {"on_each_member's_sign": {"agree": 3, "disagree": 0}, "on_each_pair's_order": {"agree": 2, "disagree": 0, "too_close_to_tell": 1}}, "HSE06 against r²SCAN": {"on_each_member's_sign": {"agree": 3, "disagree": 0}, "on_each_pair's_order": {"agree": 2, "disagree": 0, "too_close_to_tell": 1}, "mean_difference": 0.09, "mean_absolute_difference_as_percent_of_the_mean_size": 0.0, "mean_absolute_difference_in_changes_between_members_as_percent_of_their_mean_size": 7.7}, "PBEsol against r²SCAN": {"on_each_member's_sign": {"agree": 3, "disagree": 0}, "on_each_pair's_order": {"agree": 2, "disagree": 0, "too_close_to_tell": 1}, "mean_difference": 0.0633, "mean_absolute_difference_as_percent_of_the_mean_size": 0.0, "mean_absolute_difference_in_changes_between_members_as_percent_of_their_mean_size": 3.8}}}, {"quantity": "shift of the named atom's line from the free molecule's, in eV", "methods_and_checks": ["Plane-wave PAW DFT in VASP 6.6.1, as the difference of total energies with and without a core hole, corrected on a surface for the hole's periodic images. Each functional takes the same structure, which r²SCAN+rVV10 in our DFT code relaxed, mostly from a learned potential's proposal. Each element's binding energies are tied to one measured line, so the functionals' agreement on their size shows little, and it's their changes between members that test them. The runs have a frozen core, and on our test molecules r²SCAN's 2p shifts of Al, Si, P and S were on average 6 to 7% larger than all-electron PySCF's, by up to 0.6 eV, and some metals' were off by as large a share or more. A small shift whose initial- and final-state parts nearly cancel can be off by a larger one. A member with unlike atoms of an element gives the sort that its note names. Unless the quantity names an element, that atom can be of another element from one member to the next, as the one that binds comes first. Outside metals each face has its own zero, its vacuum level, so a change of binding energy between faces includes that of their potentials, and spectra wouldn't show it as it stands. Members can differ in their site and coverage, and their own records have the known errors."], "members": [{"member": "HNMe2", "note": "1s of N in HNMe2, bonded to H and 2 C, and to Hf of the surface; counted from free HNMe2's N bonded to H and 2 C; its sort is unchecked against measurements", "r²SCAN": -0.3, "HSE06": -0.22, "PBEsol": -0.35}, {"member": "HNEtMe", "note": "1s of N in HNEtMe, bonded to H and 2 C, and to Hf of the surface; counted from free HNEtMe's N bonded to H and 2 C; its sort is unchecked against measurements", "r²SCAN": -0.32, "HSE06": -0.23, "PBEsol": -0.36}, {"member": "HNEt2", "note": "1s of N in HNEt2, bonded to H and 2 C, and to Hf of the surface; counted from free HNEt2's N bonded to H and 2 C; its sort is unchecked against measurements", "r²SCAN": -0.14, "HSE06": -0.09, "PBEsol": -0.17}], "agreement": {"margin": 0.1, "all methods": {"on_each_member's_sign": {"agree": 2, "disagree": 0, "too_close_to_tell": 1}, "on_each_pair's_order": {"agree": 2, "disagree": 0, "too_close_to_tell": 1}}, "HSE06 against r²SCAN": {"on_each_member's_sign": {"agree": 2, "disagree": 0, "too_close_to_tell": 1}, "on_each_pair's_order": {"agree": 2, "disagree": 0, "too_close_to_tell": 1}, "mean_difference": 0.0733, "mean_absolute_difference_as_percent_of_the_mean_size": 28.9, "mean_absolute_difference_in_changes_between_members_as_percent_of_their_mean_size": 22.2}, "PBEsol against r²SCAN": {"on_each_member's_sign": {"agree": 3, "disagree": 0}, "on_each_pair's_order": {"agree": 2, "disagree": 0, "too_close_to_tell": 1}, "mean_difference": -0.04, "mean_absolute_difference_as_percent_of_the_mean_size": 15.8, "mean_absolute_difference_in_changes_between_members_as_percent_of_their_mean_size": 11.1}}}, {"quantity": "C 1s binding energy from the clean face's vacuum level, in eV", "methods_and_checks": ["Plane-wave PAW DFT in VASP 6.6.1, as the difference of total energies with and without a core hole, corrected on a surface for the hole's periodic images. Each functional takes the same structure, which r²SCAN+rVV10 in our DFT code relaxed, mostly from a learned potential's proposal. Each element's binding energies are tied to one measured line, so the functionals' agreement on their size shows little, and it's their changes between members that test them. The runs have a frozen core, and on our test molecules r²SCAN's 2p shifts of Al, Si, P and S were on average 6 to 7% larger than all-electron PySCF's, by up to 0.6 eV, and some metals' were off by as large a share or more. A small shift whose initial- and final-state parts nearly cancel can be off by a larger one. A member with unlike atoms of an element gives the sort that its note names. Unless the quantity names an element, that atom can be of another element from one member to the next, as the one that binds comes first. Outside metals each face has its own zero, its vacuum level, so a change of binding energy between faces includes that of their potentials, and spectra wouldn't show it as it stands. Members can differ in their site and coverage, and their own records have the known errors."], "members": [{"member": "HNMe2", "note": "1s of C in HNMe2, bonded to 3 H and N; its sort is unchecked against measurements", "r²SCAN": 290.61, "HSE06": 290.66, "PBEsol": 290.55}, {"member": "HNEtMe", "note": "1s of C in HNEtMe, bonded to 3 H and N; its sort is unchecked against measurements", "r²SCAN": 290.57, "HSE06": 290.61, "PBEsol": 290.52}, {"member": "HNEt2", "note": "1s of C in HNEt2, bonded to 2 H, N and C; its sort is unchecked against measurements", "r²SCAN": 290.72, "HSE06": 290.77, "PBEsol": 290.7}], "agreement": {"margin": 0.1, "all methods": {"on_each_member's_sign": {"agree": 3, "disagree": 0}, "on_each_pair's_order": {"agree": 2, "disagree": 0, "too_close_to_tell": 1}}, "HSE06 against r²SCAN": {"on_each_member's_sign": {"agree": 3, "disagree": 0}, "on_each_pair's_order": {"agree": 2, "disagree": 0, "too_close_to_tell": 1}, "mean_difference": 0.0467, "mean_absolute_difference_as_percent_of_the_mean_size": 0.0, "mean_absolute_difference_in_changes_between_members_as_percent_of_their_mean_size": 6.7}, "PBEsol against r²SCAN": {"on_each_member's_sign": {"agree": 3, "disagree": 0}, "on_each_pair's_order": {"agree": 2, "disagree": 0, "too_close_to_tell": 1}, "mean_difference": -0.0433, "mean_absolute_difference_as_percent_of_the_mean_size": 0.0, "mean_absolute_difference_in_changes_between_members_as_percent_of_their_mean_size": 26.7}}}, {"quantity": "shift from the substrate's own line, of a surface atom that the species has changed, in eV", "methods_and_checks": ["Plane-wave PAW DFT in VASP 6.6.1, as the difference of total energies with and without a core hole, corrected on a surface for the hole's periodic images. Each functional takes the same structure, which r²SCAN+rVV10 in our DFT code relaxed, mostly from a learned potential's proposal. Each element's binding energies are tied to one measured line, so the functionals' agreement on their size shows little, and it's their changes between members that test them. The runs have a frozen core, and on our test molecules r²SCAN's 2p shifts of Al, Si, P and S were on average 6 to 7% larger than all-electron PySCF's, by up to 0.6 eV, and some metals' were off by as large a share or more. A small shift whose initial- and final-state parts nearly cancel can be off by a larger one. A member with unlike atoms of an element gives the sort that its note names. Unless the quantity names an element, that atom can be of another element from one member to the next, as the one that binds comes first. Outside metals each face has its own zero, its vacuum level, so a change of binding energy between faces includes that of their potentials, and spectra wouldn't show it as it stands. Members can differ in their site and coverage, and their own records have the known errors."], "members": [{"member": "HNMe2", "note": "4f7/2 of surface Hf bonded to 6 O, and to N of the species; its sort is unchecked against measurements", "r²SCAN": 0.13, "HSE06": 0.15, "PBEsol": 0.12}, {"member": "HNEtMe", "note": "4f7/2 of surface Hf bonded to 6 O, and to N of the species; its sort is unchecked against measurements", "r²SCAN": 0.14, "HSE06": 0.16, "PBEsol": 0.13}, {"member": "HNEt2", "note": "4f7/2 of surface Hf bonded to 6 O, and to N of the species; its sort is unchecked against measurements", "r²SCAN": 0.16, "HSE06": 0.19, "PBEsol": 0.15}], "agreement": {"margin": 0.1, "all methods": {"on_each_member's_sign": {"agree": 3, "disagree": 0}, "on_each_pair's_order": {"agree": 0, "disagree": 0, "too_close_to_tell": 3}}, "HSE06 against r²SCAN": {"on_each_member's_sign": {"agree": 3, "disagree": 0}, "on_each_pair's_order": {"agree": 0, "disagree": 0, "too_close_to_tell": 3}, "mean_difference": 0.0233, "mean_absolute_difference_as_percent_of_the_mean_size": 16.3, "mean_absolute_difference_in_changes_between_members_as_percent_of_their_mean_size": null}, "PBEsol against r²SCAN": {"on_each_member's_sign": {"agree": 3, "disagree": 0}, "on_each_pair's_order": {"agree": 0, "disagree": 0, "too_close_to_tell": 3}, "mean_difference": -0.01, "mean_absolute_difference_as_percent_of_the_mean_size": 7.0, "mean_absolute_difference_in_changes_between_members_as_percent_of_their_mean_size": null}}}]}